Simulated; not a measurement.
{"formula": "Ca5Nb4O15", "space_group": "P-3m1", "property": "Seebeck coefficient against doping and temperature", "of": {"carriers": "electrons"}, "method": {"name": "Boltzmann equation at a constant relaxation time, on HSE06's bands with spin–orbit coupling, as our own script fitted them to its levels and r²SCAN's", "program": "The DFT code and BoltzTraP2 26.3.1", "known_error": "In our only tests with gaps over 1 eV in r²SCAN, on three oxides and TiCoSb, whose gaps reach 2.2 eV, it fell short of all 14 measured coefficients, typically by a third."}, "notes": ["BoltzTraP2 interpolated the bands from 91 k-points that symmetry leaves distinct, and misses further points near the edges by about 3 meV.", "Each mass is that of one parabolic band with as many electrons and the same conductivity or Seebeck coefficient.", "While one sign of carrier conducts, the coefficient depends on how the relaxation time changes with energy, and not on its length. The second set of values has scattering in proportion to the density of states, which in doped crystals missed measurements by more, nearly always falling short, and sometimes had the wrong sign.", "Doping only moves the Fermi level in the static crystal's bands, which is crude at 10²¹ per cm³. Phonon drag and polarons are left out, and whether the crystal can be so doped or so heated isn't calculated.", "The remaining notes are on the crystal's structure and ground state.", "In a wide-gap oxide of Ti, V, Nb, Ta, Mo or W, the gap in r²SCAN is typically 0 to 15% below the measured edge of absorption, by our tests."], "caution": "Some of these results are doubtful; see the notes after them.", "values": {"net_doping_per_cm3": [1e+18, 1e+19, 1e+20, 1e+21], "seebeck_coefficient_microvolt_per_K": {"300 K": [-591, -399, -244, -121], "600 K": [-749, -551, -357, -173], "900 K": [-792, -593, -396, -199]}, "seebeck_coefficient_with_scattering_by_density_of_states_microvolt_per_K": {"300 K": [-436, -242, -84, -84], "600 K": [-617, -421, -240, -143], "900 K": [-728, -530, -340, -190]}, "seebeck_coefficient_by_axis_microvolt_per_K": {"a": {"300 K": [-598, -406, -249, -122], "600 K": [-752, -554, -360, -174], "900 K": [-794, -596, -398, -201]}, "c": {"300 K": [-511, -318, -162, -88], "600 K": [-668, -471, -281, -112], "900 K": [-716, -518, -321, -127]}}, "conductivity_over_relaxation_time_1e18_per_ohm_m_s": {"300 K": [0.017, 0.17, 1.5, 14], "600 K": [0.015, 0.15, 1.5, 15], "900 K": [0.015, 0.15, 1.5, 15]}, "conductivity_over_relaxation_time_by_axis_1e18_per_ohm_m_s": {"a": {"300 K": [0.024, 0.23, 2.1, 21], "600 K": [0.021, 0.21, 2.1, 22], "900 K": [0.021, 0.21, 2.1, 22]}, "c": {"300 K": [0.004, 0.038, 0.26, 1.5], "600 K": [0.0018, 0.017, 0.16, 1.2], "900 K": [0.0012, 0.012, 0.12, 0.93]}}, "fermi_level_above_the_conduction_band_bottom_eV": {"300 K": [-0.1, -0.04, 0.03, 0.13], "600 K": [-0.28, -0.16, -0.04, 0.11], "900 K": [-0.49, -0.31, -0.13, 0.08]}, "conductivity_mass_in_electron_masses": {"300 K": [1.6, 1.7, 1.9, 2.0], "600 K": [1.9, 1.9, 1.9, 1.9], "900 K": [1.9, 1.9, 1.9, 1.9]}, "seebeck_mass_in_electron_masses": {"300 K": [2.1, 2.2, 3.0, 4.6], "600 K": [3.6, 3.6, 3.7, 3.8], "900 K": [3.4, 3.4, 3.4, 3.2]}, "highest_power_factor_over_relaxation_time_1e10_W_per_m_K2_s": {"300 K": 21, "600 K": 44, "900 K": 58}, "doping_at_that_power_factor_per_cm3": {"300 K": 1e+21, "600 K": 1e+21, "900 K": 1e+21}, "seebeck_coefficient_at_that_power_factor_microvolt_per_K": {"300 K": -121, "600 K": -173, "900 K": -199}, "gap_of_these_bands_eV": 4.02}, "structure": {"cell": {"a": 5.576, "c": 11.302}, "sites": [["Ca", "1a", 0, 0, 0], ["Ca", "2d", "1/3", "2/3", 0.2349], ["Ca", "2d", "1/3", "2/3", 0.549], ["Nb", "2c", 0, 0, 0.3218], ["Nb", "2d", "1/3", "2/3", 0.894], ["O", "3e", 0.5, 0, 0], ["O", "6i", 0.1629, 0.8371, 0.8048], ["O", "6i", 0.1727, 0.8273, 0.3948]], "relaxed_in": "r²SCAN", "starting_structure": "a guess, made by putting other elements into another crystal's structure, and relaxing or resizing it with learned potentials"}, "ground_state": {"method": "r²SCAN", "program": "dft", "energy_above_hull_meV_per_atom": 94, "magnetic_order": "none"}, "notes_on_the_results": {"notes": ["The bands are r²SCAN's, corrected by a fit to HSE06's own levels at 48 k-points. Near the edges the fit misses a point that is left out of it by about 7 meV, on average.", "The bands have a gap of 4.02 eV, against a gap of 3.09 eV in r²SCAN with spin–orbit coupling.", "Within 0.3 eV of their bottom, the conduction bands have minima at Γ (one valley), at A (one valley, 0.08 eV higher) and at Γ (one valley, 0.15 eV higher). Near the valence band's top the fit misses one of HSE06's own levels by 26 meV. Valleys with a barrier of under 15 meV between them count as one.", "The values without an axis are for grains of all orientations side by side. It can conduct under 5% as well along c as it does at best, so the coefficient there is of little use.", "The highest power factor is sought among the dopings of 10¹⁷ to 10²¹ per cm³ that give the coefficient the carriers' own sign, and leave the Fermi level within 0.5 eV of the gap. At 300, 600 and 900 K it is still rising at one of those limits."]}, "run_times": {"this_property": ["r²SCAN+SOC single point with band energies, 4 runs (24 atoms, 36 k-points): from 14 s (bands at 6 k-points) to 57 s (bands at 46 k-points) on 16 vCPUs, summing to 2.4 min.", "Gaussian-process model of a hybrid's correction to the bands, 4 runs: 1 to 2 s each on 4 vCPUs (AMD EPYC), summing to 6 s.", "HSE06+SOC single point with band energies, 6 runs (24 atoms, 18 k-points, light settings): from 80 s (bands at 6 k-points) to 95 s (bands at 9 k-points) on 32 vCPUs (AMD EPYC), summing to 8.7 min.", "BoltzTraP2, band interpolation and Boltzmann transport (24 atoms, 19 bands, 91 irreducible k-points): 5 s on 4 vCPUs (AMD EPYC).", "BoltzTraP2, band interpolation and search for valleys (24 atoms, 19 bands, 91 irreducible k-points): 3 s on 4 vCPUs (AMD EPYC).", "Together these used 5.3 vCPU-hours."]}}